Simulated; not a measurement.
{"material": "Sb(0001) on TaN(10−11) (ε-TaN structure)", "family": "metal films on conducting carbides and nitrides", "design": {"metal": "Sb(0001)", "substrate": "epsilon-TaN(10-11)"}, "interface": "Sb(0001) on TaN(10−11) (ε-TaN structure)", "metal_structure": "α-arsenic", "model": "A clean film on a clean face, at 0 K. It is strained to a common cell with at least six of its atoms to a layer, and never to a smaller one or a multiple of that, even where the two lattices match, so it usually meets the face at many different sites. The work of adhesion is the work to part them, or twice the metal's surface energy if that is less. The contact angle follows from it by the Young–Dupré equation.", "method": "r²SCAN+rVV10 with PAW at 450 eV, in the DFT code. The learned potential PET-MAD searched for the face's reconstruction and the film's placing, and DFT relaxed the lowest that it found, with the ceramic's lower half held and the film's outer layers rigid. There is no dipole correction. Each material's crystal and surface energy, and an insulator's band edges, were calculated once beforehand, and aren't among this design's timed runs.", "check_against_measurements": {"summary": "The work of adhesion was compared with published wetting, mostly read at second hand (Samsonov 1980, Xiao 1996, Nicholas 1998, Frage 2002, and others). Nearly all is of liquid drops, whose works were divided by 0.78, the median ratio of the liquids' measured tensions to the calculated surface energies. Only six pairs on these crystals were scored, too few for a verdict. Changes between Ag, Cu, Co and Ni on TiN were 0.89 J/m² off, against 1.68 for predicting none. The one change of substrate was 2.7 J/m² off, against a single doubtful angle for Co on ZrN, so the least change is supported only for a change of metal. On TiN and TiC, Ag, Cu, Co and Sn came out 0.5 to 1.2 J/m² too high. Pairs that reacted in the laboratory or were disputed were left out, though some are allowed here, such as Co on TiC. The angle was not scored, and the height is unchecked. Those six are all on the rock salt structure. Two that were found later, Cu on Mo₂C and Ag on Ti₂SnC, were missed by 0.1 and 0.2 J/m². The second was calculated to wet fully, so its value is just twice silver's surface energy. The other structures are unchecked, as are films of Sb, Bi and compounds.", "properties": {"work of adhesion": {"bar": "missed, with an error in a change of 1.30 J/m² where at most 0.45 was allowed, on 4 independent changes where 8 were needed", "least_change_taken_as_resolved": "1.5 J/m²"}}}, "warnings": ["To fit the cell, the film is strained by over 7% in one direction, far more than a thick film would hold. The work to part is that strained film's, while the metal's surface energy, which sets the contact angle and caps the work of adhesion, is the unstrained one."], "work_of_adhesion_J_per_m2": 0.6, "work_to_part_J_per_m2": 1.15, "work_to_part_before_sides_relax_J_per_m2": 1.44, "work_to_part_by_PET_MAD_J_per_m2": 0.65, "given_back_as_sides_relax_J_per_m2": {"film": 0.17, "ceramic": 0.12}, "contact_angle_degrees": 0, "metal_surface_energy_J_per_m2": 0.3, "ceramic_surface_energy_mean_of_both_faces_J_per_m2": 2.94, "first_layer_above_highest_ceramic_atom_angstrom": 2.0, "first_layer_to_nearest_ceramic_atom": {"Sb–N": {"least_angstrom": 2.49, "mean_angstrom": 2.97, "film_atoms": 7, "film_atoms_near_the_least": 2, "near_means_within_angstrom": 0.35}, "Sb–Ta": {"least_angstrom": 2.84, "mean_angstrom": 2.96, "film_atoms": 7, "film_atoms_near_the_least": 6, "near_means_within_angstrom": 0.35}}, "in_the_top_angstrom_of_a_cell_of_the_bare_face": "2 N and 2 Ta", "area_angstrom2": 111.1, "film_principal_strains": [0.0792, -0.0936], "angle_as_laid_between_film_shortest_in_plane_bond_and_face_shortest_repeat_degrees": 22.4, "k_mesh": [3, 3, 1], "crystals": ["TaN is indexed in P-62m, with a = 5.189 Å, c = 2.904 Å, as DFT relaxed it. It started from the Crystallography Open Database's entry 2106407, which PET-MAD relaxed first.", "Sb is indexed in R-3m, with a = 4.328 Å, c = 11.344 Å, as DFT relaxed it. It started from the Crystallography Open Database's entry 9009655, which PET-MAD relaxed first."], "structure_relaxed_by_PET_MAD": {"cell_angstrom": [[-4.528, 9.338, 0.0], [-11.893, 0.0, 0.0], [0.0, 0.0, 31.364]], "elements": ["N", "N", "N", "N", "Ta", "Ta", "Ta", "Ta", "Ta", "Ta", "Ta", "Ta", "N", "N", "N", "N", "Ta", "Ta", "Ta", "Ta", "N", "N", "N", "N", "N", "N", "N", "N", "Ta", "Ta", "Ta", "Ta", "Ta", "Ta", "Ta", "Ta", "N", "N", "N", "N", "Ta", "Ta", "Ta", "Ta", "N", "N", "N", "N", "N", "N", "N", "N", "Ta", "Ta", "Ta", "Ta", "Ta", "Ta", "Ta", "Ta", "N", "N", "N", "N", "Ta", "Ta", "Ta", "Ta", "N", "N", "N", "N", "N", "N", "N", "N", "Ta", "Ta", "Ta", "Ta", "Ta", "Ta", "Ta", "Ta", "N", "N", "N", "N", "Ta", "Ta", "Ta", "Ta", "N", "N", "N", "N", "Sb", "Sb", "Sb", "Sb", "Sb", "Sb", "Sb", "Sb", "Sb", "Sb", "Sb", "Sb", "Sb", "Sb", "Sb", "Sb", "Sb", "Sb", "Sb", "Sb", "Sb", "Sb", "Sb", "Sb", "Sb", "Sb", "Sb", "Sb", "Sb", "Sb", "Sb", "Sb", "Sb", "Sb", "Sb", "Sb", "Sb", "Sb", "Sb", "Sb", "Sb", "Sb"], "positions_angstrom": [[-6.091, 1.719, 5.5], [-12.038, 1.719, 5.5], [-8.355, 6.388, 5.5], [-14.302, 6.388, 5.5], [-2.03, 1.857, 6.058], [-7.976, 1.857, 6.058], [-4.294, 6.526, 6.058], [-10.24, 6.526, 6.058], [-5.187, 3.248, 6.386], [-11.133, 3.248, 6.386], [-7.451, 7.917, 6.386], [-13.397, 7.917, 6.386], [-3.667, 0.445, 6.328], [-9.614, 0.445, 6.328], [-5.931, 5.114, 6.328], [-11.878, 5.114, 6.328], [-5.731, 0.069, 6.712], [-11.678, 0.069, 6.712], [-7.995, 4.738, 6.712], [-13.942, 4.738, 6.712], [-3.363, 3.021, 7.314], [-9.309, 3.021, 7.314], [-5.627, 7.69, 7.314], [-11.573, 7.69, 7.314], [-1.449, 1.048, 7.854], [-7.396, 1.048, 7.854], [-3.713, 5.717, 7.854], [-9.66, 5.717, 7.854], [-3.547, 1.164, 8.384], [-9.494, 1.164, 8.384], [-5.811, 5.833, 8.384], [-11.758, 5.833, 8.384], [-6.516, 2.621, 8.793], [-12.463, 2.621, 8.793], [-8.78, 7.29, 8.793], [-14.727, 7.29, 8.793], [-7.413, 4.442, 8.791], [-13.36, 4.442, 8.791], [-9.677, 9.111, 8.791], [-15.624, 9.111, 8.791], [-3.542, 4.046, 9.193], [-9.488, 4.046, 9.193], [-5.806, 8.715, 9.193], [-11.752, 8.715, 9.193], [-4.741, 2.336, 9.752], [-10.688, 2.336, 9.752], [-7.005, 7.005, 9.752], [-12.952, 7.005, 9.752], [-2.865, 0.371, 10.298], [-8.821, 0.373, 10.296], [-5.134, 5.045, 10.284], [-11.083, 5.029, 10.289], [-4.951, 0.48, 10.854], [-10.912, 0.474, 10.868], [-7.229, 5.148, 10.844], [-13.167, 5.146, 10.851], [-1.999, 1.921, 11.267], [-7.936, 1.912, 11.269], [-4.266, 6.593, 11.262], [-10.23, 6.592, 11.261], [-2.867, 3.749, 11.242], [-8.814, 3.729, 11.248], [-5.136, 8.411, 11.273], [-11.082, 8.429, 11.25], [-4.961, 3.368, 11.626], [-10.9, 3.344, 11.647], [-7.227, 8.032, 11.674], [-13.177, 8.047, 11.668], [-6.148, 1.67, 12.176], [-12.118, 1.649, 12.203], [-8.445, 6.318, 12.175], [-14.375, 6.344, 12.194], [-6.551, 4.39, 12.729], [-12.493, 4.372, 12.755], [-8.804, 9.08, 12.793], [-14.766, 9.074, 12.809], [-2.789, 4.448, 13.288], [-8.712, 4.429, 13.31], [-5.049, 9.104, 13.348], [-10.959, 9.116, 13.293], [-3.346, 1.324, 13.762], [-9.221, 1.257, 13.763], [-5.645, 5.957, 13.744], [-11.604, 5.985, 13.656], [-4.32, 3.08, 13.645], [-10.213, 2.969, 13.664], [-6.608, 7.717, 13.727], [-12.527, 7.76, 13.722], [-6.362, 2.711, 14.037], [-12.346, 2.687, 14.045], [-8.721, 7.319, 14.024], [-14.619, 7.316, 14.054], [-1.549, 1.113, 14.565], [-7.352, 1.07, 14.587], [-3.863, 5.697, 14.509], [-9.871, 5.695, 14.456], [-23.571, 14.129, 15.99], [-20.318, 11.556, 16.671], [-17.148, 8.82, 16.698], [-18.692, 15.834, 16.784], [-27.945, 12.862, 16.704], [-25.096, 10.296, 16.669], [-26.061, 17.124, 16.697], [-22.872, 12.012, 17.913], [-19.647, 9.307, 18.255], [-21.12, 15.95, 18.347], [-18.389, 13.354, 18.194], [-27.427, 10.547, 18.371], [-28.621, 17.399, 18.152], [-25.814, 14.508, 17.96], [-23.88, 16.06, 20.573], [-20.887, 13.392, 20.573], [-17.895, 10.724, 20.573], [-14.902, 8.056, 20.573], [-28.33, 14.726, 20.573], [-25.338, 12.058, 20.573], [-22.345, 9.39, 20.573], [-23.368, 13.837, 22.083], [-20.376, 11.169, 22.083], [-17.383, 8.501, 22.083], [-18.918, 15.171, 22.083], [-27.818, 12.503, 22.083], [-24.826, 9.835, 22.083], [-26.361, 16.505, 22.083], [-22.857, 11.614, 24.354], [-19.864, 8.946, 24.354], [-21.399, 15.616, 24.354], [-18.406, 12.948, 24.354], [-27.307, 10.28, 24.354], [-28.842, 16.95, 24.354], [-25.849, 14.282, 24.354], [-23.88, 16.06, 25.864], [-20.887, 13.392, 25.864], [-17.895, 10.724, 25.864], [-14.902, 8.056, 25.864], [-28.33, 14.726, 25.864], [-25.338, 12.058, 25.864], [-22.345, 9.39, 25.864]]}, "structure_relaxed_by_DFT": {"cell_angstrom": [[-4.528, 9.338, 0.0], [-11.893, 0.0, 0.0], [0.0, 0.0, 31.364]], "elements": ["N", "N", "N", "N", "Ta", "Ta", "Ta", "Ta", "Ta", "Ta", "Ta", "Ta", "N", "N", "N", "N", "Ta", "Ta", "Ta", "Ta", "N", "N", "N", "N", "N", "N", "N", "N", "Ta", "Ta", "Ta", "Ta", "Ta", "Ta", "Ta", "Ta", "N", "N", "N", "N", "Ta", "Ta", "Ta", "Ta", "N", "N", "N", "N", "N", "N", "N", "N", "Ta", "Ta", "Ta", "Ta", "Ta", "Ta", "Ta", "Ta", "N", "N", "N", "N", "Ta", "Ta", "Ta", "Ta", "N", "N", "N", "N", "N", "N", "N", "N", "Ta", "Ta", "Ta", "Ta", "Ta", "Ta", "Ta", "Ta", "N", "N", "N", "N", "Ta", "Ta", "Ta", "Ta", "N", "N", "N", "N", "Sb", "Sb", "Sb", "Sb", "Sb", "Sb", "Sb", "Sb", "Sb", "Sb", "Sb", "Sb", "Sb", "Sb", "Sb", "Sb", "Sb", "Sb", "Sb", "Sb", "Sb", "Sb", "Sb", "Sb", "Sb", "Sb", "Sb", "Sb", "Sb", "Sb", "Sb", "Sb", "Sb", "Sb", "Sb", "Sb", "Sb", "Sb", "Sb", "Sb", "Sb", "Sb"], "positions_angstrom": [[-6.091, 1.719, 5.5], [-12.038, 1.719, 5.5], [-8.355, 6.388, 5.5], [-14.302, 6.388, 5.5], [-2.03, 1.857, 6.058], [-7.976, 1.857, 6.058], [-4.294, 6.526, 6.058], [-10.24, 6.526, 6.058], [-5.187, 3.248, 6.386], [-11.133, 3.248, 6.386], [-7.451, 7.917, 6.386], [-13.397, 7.917, 6.386], [-3.667, 0.445, 6.328], [-9.614, 0.445, 6.328], [-5.931, 5.114, 6.328], [-11.878, 5.114, 6.328], [-5.731, 0.069, 6.712], [-11.678, 0.069, 6.712], [-7.995, 4.738, 6.712], [-13.942, 4.738, 6.712], [-3.363, 3.021, 7.314], [-9.309, 3.021, 7.314], [-5.627, 7.69, 7.314], [-11.573, 7.69, 7.314], [-1.449, 1.048, 7.854], [-7.396, 1.048, 7.854], [-3.713, 5.717, 7.854], [-9.66, 5.717, 7.854], [-3.547, 1.164, 8.384], [-9.494, 1.164, 8.384], [-5.811, 5.833, 8.384], [-11.758, 5.833, 8.384], [-6.516, 2.621, 8.793], [-12.463, 2.621, 8.793], [-8.78, 7.29, 8.793], [-14.727, 7.29, 8.793], [-7.413, 4.442, 8.791], [-13.36, 4.442, 8.791], [-9.677, 9.111, 8.791], [-15.624, 9.111, 8.791], [-3.542, 4.046, 9.193], [-9.488, 4.046, 9.193], [-5.806, 8.715, 9.193], [-11.752, 8.715, 9.193], [-4.741, 2.336, 9.752], [-10.688, 2.336, 9.752], [-7.005, 7.005, 9.752], [-12.952, 7.005, 9.752], [-2.871, 0.366, 10.28], [-8.821, 0.362, 10.284], [-5.136, 5.037, 10.274], [-11.085, 5.026, 10.272], [-4.956, 0.475, 10.845], [-10.907, 0.47, 10.854], [-7.229, 5.14, 10.831], [-13.169, 5.143, 10.833], [-1.987, 1.927, 11.231], [-7.926, 1.918, 11.233], [-4.25, 6.6, 11.234], [-10.212, 6.599, 11.222], [-2.88, 3.758, 11.224], [-8.821, 3.742, 11.222], [-5.148, 8.422, 11.243], [-11.091, 8.435, 11.228], [-4.968, 3.362, 11.628], [-10.909, 3.349, 11.634], [-7.237, 8.034, 11.652], [-13.176, 8.037, 11.659], [-6.144, 1.656, 12.184], [-12.108, 1.636, 12.181], [-8.441, 6.301, 12.153], [-14.367, 6.324, 12.184], [-6.549, 4.378, 12.718], [-12.487, 4.36, 12.698], [-8.804, 9.051, 12.765], [-14.754, 9.046, 12.768], [-2.766, 4.449, 13.286], [-8.714, 4.443, 13.281], [-5.032, 9.11, 13.317], [-10.953, 9.111, 13.294], [-3.336, 1.324, 13.693], [-9.252, 1.267, 13.691], [-5.628, 5.946, 13.668], [-11.598, 5.948, 13.623], [-4.311, 3.09, 13.598], [-10.216, 3.006, 13.611], [-6.602, 7.718, 13.662], [-12.517, 7.733, 13.665], [-6.344, 2.692, 14.058], [-12.342, 2.675, 14.046], [-8.703, 7.285, 14.035], [-14.62, 7.296, 14.069], [-1.538, 1.114, 14.525], [-7.373, 1.05, 14.518], [-3.844, 5.691, 14.487], [-9.847, 5.678, 14.429], [-23.532, 14.181, 15.945], [-20.325, 11.462, 16.52], [-17.104, 8.775, 16.522], [-18.702, 15.726, 16.783], [-27.921, 12.855, 16.649], [-25.17, 10.099, 16.578], [-26.087, 17.046, 16.671], [-22.91, 11.885, 17.65], [-19.605, 9.223, 18.124], [-21.196, 15.862, 18.174], [-18.391, 13.256, 18.126], [-27.452, 10.474, 18.257], [-28.647, 17.319, 18.168], [-25.865, 14.464, 17.966], [-23.922, 16.04, 20.434], [-20.93, 13.372, 20.434], [-17.937, 10.704, 20.434], [-14.944, 8.036, 20.434], [-28.372, 14.706, 20.434], [-25.38, 12.038, 20.434], [-22.387, 9.37, 20.434], [-23.41, 13.816, 21.944], [-20.418, 11.148, 21.944], [-17.425, 8.48, 21.944], [-18.96, 15.15, 21.944], [-27.861, 12.482, 21.944], [-24.868, 9.814, 21.944], [-26.403, 16.485, 21.944], [-22.899, 11.593, 24.215], [-19.906, 8.925, 24.215], [-21.441, 15.595, 24.215], [-18.449, 12.927, 24.215], [-27.349, 10.259, 24.215], [-28.884, 16.929, 24.215], [-25.892, 14.261, 24.215], [-23.922, 16.04, 25.725], [-20.93, 13.372, 25.725], [-17.937, 10.704, 25.725], [-14.944, 8.036, 25.725], [-28.372, 14.706, 25.725], [-25.38, 12.038, 25.725], [-22.387, 9.37, 25.725]]}, "work_of_adhesion_is_capped": "The calculated work to part is larger than the metal's own work of cohesion, so the work of adhesion is the latter. The work to part is the interface's, and a margin of under about 0.1 J/m² doesn't settle which would break first.", "run_times": ["search of a film's placings with PET-MAD (138 atoms): 130 s on 16 vCPUs (AMD EPYC).", "r²SCAN+rVV10 relaxation of a slab, 5 runs (42 to 138 atoms): 47 to 443 s each on 16 vCPUs (AMD EPYC)."]}